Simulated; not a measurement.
{"formula": "ZnGeN2", "space_group": "Pna2_1", "property": "point defect", "of": {"defect": "Al on Zn's site"}, "method": {"name": "HSE06 supercell at one k-point, with the atoms held where r²SCAN left them after a search in PBEsol, and corrected for its size", "program": "VASP 6.6.1, with our DFT code for the band gap and the permittivities, and pydefect 0.10.1 for the correction", "known_error": "Twenty donors' levels were 0.13 eV from measured ones on average, but the eight deeper than 0.1 eV were 0.3 off and the worst 1.2."}, "notes": ["Charges from +1 to −1 were calculated, in a supercell of 64 atoms whose images lie 9.9 Å apart. There, at one k-point, VASP relaxed seven defect structures with PBEsol, and then, with r²SCAN, the best at each charge that the defect held. A relaxation stops, often at its first step in the second functional, once it is predicted to gain under 4 meV more in the first or 8 meV in the second, and that gain is counted. One that runs out of steps may have up to 50 meV left. The size correction (after Kumagai and Oba) uses a static permittivity of 9.6 to 10.5 by axis.", "A DX centre isn't ruled out, since the search has missed that deep state of charge −1 in other such donors. Only the nearest neighbours are listed, so longer bonds may be left out.", "The remaining notes are on the crystal's structure and ground state.", "The gap in r²SCAN is typically 20 to 30% too narrow, by our tests."], "caution": "Some of these results are doubtful; see the notes after them.", "structure": {"cell": {"a": 5.447, "b": 6.425, "c": 5.187}, "sites": [["Zn", "4a", 0.0837, 0.1245, 0], ["Ge", "4a", 0.0766, 0.6254, 0.0009], ["N", "4a", 0.0661, 0.61, 0.3596], ["N", "4a", 0.0979, 0.1403, 0.393]], "relaxed_in": "r²SCAN", "starting_structure": "a measured one from the Crystallography Open Database"}, "values": {"host_band_gap_eV": 3.25, "stable_charges": [1, 0], "transition_levels": [{"charges": "+1/0", "above_valence_band_eV": 3.22, "below_conduction_band_eV": 0.03, "kind": "shallow donor"}]}, "ground_state": {"method": "r²SCAN", "program": "our DFT code", "energy_above_hull_meV_per_atom": 0, "magnetic_order": "none"}, "notes_on_the_results": {"notes": ["VASP then ran HSE06 on two of the defect's structures and on the perfect cell, with the atoms held. Those are the states that were stable in r²SCAN or might become so, and the hybrid hasn't tested any other charge. The valence-band top is the perfect cell's highest level, moved by r²SCAN's step from its k-point to the true top, and the gap of 3.3 eV is HSE06's by our DFT code.", "As the Fermi level rises through the gap, the defect's charge goes from +1 to 0. (+1/0) is shallow: no deeper state of its electron was found, and a hydrogen-like model with a calculated band mass of 0.21 free-electron masses binds it by roughly 0.028 eV. No negative state was found to be stable in the gap.", "Counting from the valence-band top, the study from r²SCAN's energies, in the same gap, has (+1/0) shallow, about 0.028 eV from its own band's edge by a hydrogen-like model.", "At a charge of +1, it has 4 N at 1.92 Å, where Zn had 4 N at 2.04 Å.", "In HSE06 some of the charge is in a band at a charge of 0, so that state is left out.", "These further numbers aren't settled. A state at a charge of 0 isn't counted, since some of the charge is in a band. If it is counted, then by HSE06's own states, at +1 and 0, (+1/0) lies 0.83 eV inside the conduction band. The energy of so spread an electron depends on the cell. At its one k-point, the perfect crystal's lowest empty level lies 1.26 eV above the conduction-band bottom, and the electron gains up to 0.18 eV by exchange with itself.", "A shallow level's depth isn't the hybrid's own, since the model takes its mass and permittivity from the study in r²SCAN. HSE06 often makes so wide a gap too narrow, by a few tenths of an eV or, in the widest, by over 2 eV, so levels may lie further from one edge or both than is given, and one just inside the true gap may be missed."]}, "run_times": {"this_property": ["Our DFT code, r²SCAN single point (16 atoms, 54 k-points): 8 s on 4 vCPUs (AMD EPYC).", "Our DFT code, HSE06 single point (16 atoms, 54 k-points): 57 s on 16 vCPUs (Intel Xeon).", "Our DFT code, r²SCAN single point with band energies (16 atoms, 108 k-points, bands at 4 k-points): 30 s on 4 vCPUs (Intel Xeon).", "Our DFT code, r²SCAN DFPT Γ-point phonons, permittivity and Born charges with their ground state (16 atoms, 96 k-points, 800-point k-mesh for the field's response in a reduced basis): 14 min on 16 vCPUs (AMD EPYC).", "pydefect, finite-size charge corrections, 8 runs: 2 s each on 4 vCPUs (AMD EPYC), summing to 16 s.", "Its runs, timed or not, include those on the perfect crystal, and the semilocal search for the defect's structures."]}}